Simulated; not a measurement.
{"defect": "a dangling bond on Ge, backed by two Si and one Ge", "passivant": "F", "place": "0.9 Å into the Si₀.₇₅Ge₀.₂₅ from interface 1, relaxed Si₀.₇₅Ge₀.₂₅(001) under SiO₂", "stack": "SiO₂ on relaxed Si₀.₇₅Ge₀.₂₅(001)", "series": ["one dangling bond's passivants (at H106, a dangling bond on Ge, backed by two Si and one Ge) in a stack of SiO₂ on relaxed Si₀.₇₅Ge₀.₂₅(001), by the passivant", "F on the dangling bonds in a stack of SiO₂ on relaxed Si₀.₇₅Ge₀.₂₅(001)", "F, at the dangling bond that H106 leaves in a stack of SiO₂ on relaxed Si₀.₇₅Ge₀.₂₅(001), and in stacks of the same bonding, by the channel's share of Ge"], "model": "The clean cell has 212 atoms and is 11.0 × 11.0 Å in the plane. It repeats 18 Å of Si₀.₇₅Ge₀.₂₅ and 12 Å of amorphous SiO₂, with no vacuum. In the plane the Si₀.₇₅Ge₀.₂₅ has r²SCAN's lattice constant (a = 5.495 Å). The alloy is ordered, but its atoms that bond to the film's anions are all Si, and those that bear H are Ge. Its band edges are those of a 16-atom cell of another order, which in r²SCAN lay within 0.06 eV (about 10% of the gap) of the mean of six random 64-atom ones. The film is one small, fully bonded network of about 2.3 g/cm³, which stands in for the glass. The channel's atoms with one, two and three bonds to O number 5, 2 and 1 at interface 1, and 4, 3 and 2 at interface 2. The cell has the bonds of a model of SiO₂ on relaxed Si₀.₅Ge₀.₅(001). That is one of 48 networks that were annealed by switching bonds under a model of springs, with four H atoms on chosen sorts of site. The learned potential PET-MAD relaxed the lowest, and r²SCAN chose among eight for a low energy, a clean gap, a small field in the channel and a usual density. The cell was aged until 47 anneals and pushes with PET-MAD proposed nothing that r²SCAN put 0.01 eV lower. r²SCAN then relaxed its atoms and its period. A real interface has many local structures, and this is only one. The alloy's order has two planes of pure Si and two of half Ge in turn, which a trend with depth will follow.", "method": "Plane-wave PAW DFT in our DFT code, with waves that fade out about a cutoff of 510 eV and end at 561, the one k-point (¼, ¼, ¼) and 0.01 eV of Gaussian smearing. The meta-GGA r²SCAN and the screened hybrid HSE06 each relaxed all the atoms, at a fixed lattice. The learned potential PET-MAD, which knows no charge, relaxed 10 starts of the bare defect and 40 with the passivant, and proposed their forms. Rough neutral single points, and then the relaxed states' orbitals, suggested which charges could be stable with the Fermi level between about -1.6 and 2.6 eV on HSE06's scale below. No charge past ±4 was tried, nor past ±2 in a cell that differs from the clean one only by an O atom or an added H. r²SCAN relaxed the likeliest forms, and any that were built by rule, with the charge +1, 0 or −1 when bare and 0, −1 or −2 with the passivant. In each charge that the passivated one held, it also relaxed any new form among the lowest two that another learned potential found from those forms and 32 or more distortions. For the passivated defect that search had two rounds, whose starts and forms are counted together, repeats included. The second had more and other distortions, and handed up to twice as many forms to r²SCAN. HSE06 relaxed the lowest of them, and further starts. Each charge's lowest state was then solved again with a free spin and a search for lower electronic states. A charge counts only if it stays at the defect, and its periodic images are removed by this study's own solution of Komsa and Pasquarello's model for layered dielectrics. The single points are only of the charges that HSE06 holds. So small a cell can't show a shallow level. A layer's band edges are calculated apart, in the same functional on a k-mesh, and lined up by the potential at its inner atoms. They are the bulk material's, and lack a thin layer's confinement, though a monolayer's are those of the lone sheet. A crystal's have r²SCAN's shift from spin–orbit coupling, which nothing else has, and a glass's lie in the tails of its bands. No energy has vibrations or temperature.", "known_errors": "Against 10 measured activation energies of H₂'s reaction with dangling bonds and of the H's loss, with zero-point terms, HSE06 was 0.35 eV off on average (16% of their size). That missed our marks, but beat predicting no change between like cases. The others' mean misses were: HISS 0.36 eV (17%), r²SCAN 0.39 eV (18%). At the Si and Ge of a channel, its barriers counted from H₂ in the gas were on average 0.33 eV too low (21%), and its energies to free an H atom 0.48 eV too high (18%). Some of the measured barriers count from H₂ dissolved in the oxide, which could move that first error by 0.1 eV (6%) either way. Those are all in Si, SiGe, SiC or SiO₂, and no other material's, passivant's or step's energy was checked. r²SCAN's anharmonic X–H stretches were on average 2.6% from 12 measured ones, some of them on free surfaces. That failed our check, as it did no better between like cases than predicting no change. Against 10 measured levels of dangling bonds at Si and SiC under SiO₂, HSE06 was 0.58 eV off on average (28% of the gap). That failed our check, as it did no better between like cases than predicting no change. On Si its +1/0 levels were on average 0.31 eV too low (28%), and its 0/−1 levels 0.13 eV too high (12%). On SiC those of a C adatom over a second-layer C, which may not be the measured centre, were 2.01 eV too high (62%). Against 46 measured levels of main-group defects in bulk crystals, placed in the middle of such stacks' channels, HSE06 gave a value for 43, and was 0.13 eV off on average (7% of the gap). That missed our marks, but beat predicting no change between like cases. Against 24 measured levels of transition metals placed likewise, HSE06 was 0.18 eV off on average (13% of the gap). That passed our check. Against 9 measured levels in insulators, which are less surely assigned, HSE06 gave a value for 7, and was 0.54 eV off on average (8% of the insulator's calculated gap), mostly too low. That missed our marks, but beat predicting no change between like cases. Against 36 measured valence offsets at insulators, HSE06 was 0.73 eV off on average (36% of their size), mostly too low. That missed our marks, but beat predicting no change between like cases. HSE06's isotropic hyperfine couplings were a median of 22% from 9 measured ones. That missed our marks, but beat predicting no change between like cases. A 4×4 k-mesh moved r²SCAN's formation energies of seven defects by up to 0.03 eV (about 1%) in a stack on Si that is 12 Å wide, and a Si vacancy's by 0.18 eV (about 5%) in one of 11 Å. The search for forms had one round unless the method says two, and it can miss a lower one, above all in a glass. After one round, a harder search put some charge over 0.1 eV lower in r²SCAN in 18 of 70 random defects, by 0.55 eV on average (19% of those formation energies) and up to 1.3. After two, a third round did so in 8 of 50 others, by 0.47 eV on average (23% of those formation energies) and up to 1.0. A state with fewer than two unpaired electrons had our DFT code's light search for lower electronic states, and its standard one lowered none of 180 such states. In 139 defects, VASP's r²SCAN levels on the same structures differed by 0.02 eV on average (0.8% of the first layer's HSE06 gap). In 73 cases drawn at random, a wider search from another seed found a passivated form over 0.1 eV lower in r²SCAN for 21, by up to 3.44 eV (74% of its binding energy). In 69 cases, VASP's r²SCAN binding energy on the same structures differed by 0.03 eV on average (0.5%).", "notes": ["The stack was built round an H atom at this site, so a larger passivant may have less room than one that was there as the insulator grew.", "In each charge the search preferred forms in which the passivant stays as a cap on that atom. One with other bonds can be lower.", "In HSE06's charge −1 the passivant has left the defect's own atoms, and bonds to Si97.", "In HSE06's charge −2 the passivant has left the defect's own atoms, and bonds to Si97.", "The lone interstitial: In HSE06's charge +1 it brings the new bonds Si49–F213 and Si58–F213. In HSE06's charge −1 it brings the new bond Si58–F213.", "Where a charge has rebonded, that goes into its binding and reaction energies too.", "At a level outside the gap of Si₀.₇₅Ge₀.₂₅, one of the two charges would in time give its carrier to those bands. It stays at the defect here, since this thin cell's gap is wider or its own atoms hold it.", "Bare: In r²SCAN the search found a lower electronic state for charge +1, whose energy is given without a relaxation of its own.", "With the passivant: In HSE06's charge −1 and −2 every held start rebonded, so that the defect left the site at which it was made, or spread into the glass. A level to a charge that stayed includes that rearrangement, which needn't be undone when the carrier returns.", "The interstitial F that some binding energies count from isn't at the named place in every charge. In HSE06 its charge −1 lies 8.9 Å into the Si₀.₇₅Ge₀.₂₅."], "conventions": "Edges, levels and orbitals count from each functional's own valence edge of Si₀.₇₅Ge₀.₂₅, where that layer comes nearest to the bare defect, though a lone interstitial inside that layer counts from the edge at its own place. A built-in field makes that edge vary with depth, which moves any energy that changes the charge. A binding energy is what it takes to remove the passivant, and a reaction energy is negative where passivation gives energy off. An energy at an edge or at mid-gap has the Fermi level there in Si₀.₇₅Ge₀.₂₅, and each defect in its lowest held charge. Atoms keep their numbers in the clean stack, added ones follow those, and z runs across the layers. Each near atom is at its periodic image nearest the defect, so a bond may cross the cell's edge. An IAO charge is an atom's charge in our DFT code's intrinsic atomic orbitals.", "band_edges_eV": {"HSE06": {"Si₀.₇₅Ge₀.₂₅": {"valence": 0.0, "conduction": 1.01}, "amorphous SiO₂": {"valence": -4.16, "conduction": 3.31}}, "HISS": {"Si₀.₇₅Ge₀.₂₅": {"valence": 0.0, "conduction": 1.27}, "amorphous SiO₂": {"valence": -4.7, "conduction": 3.84}}, "TASK": {"Si₀.₇₅Ge₀.₂₅": {"valence": 0.0, "conduction": 0.94}, "amorphous SiO₂": {"valence": -3.94, "conduction": 4.55}}, "r²SCAN": {"Si₀.₇₅Ge₀.₂₅": {"valence": 0.0, "conduction": 0.67}, "amorphous SiO₂": {"valence": -3.56, "conduction": 2.8}}, "G₀W₀ from HSE06, in the bulk crystal, on HSE06's scale, with no like correction to the defect's levels": {"known_error": "G₀W₀'s edges aren't shown to be better than the hybrids'. It has no vertex terms or vibrations, its gap of Si is 1.41 eV, or 26% over the 1.12 measured at room temperature, and a start from r²SCAN made seven crystals' gaps 6 to 15% narrower.", "Si₀.₇₅Ge₀.₂₅": {"valence": -0.55, "conduction": 0.72}}}, "binding_energy_eV": {"against a free F atom": {"with both in charge 0": {"HSE06": 4.84, "HISS": 4.93, "r²SCAN": 5.03}, "with both in charge −1": {"HSE06": 3.59, "HISS": 3.68, "r²SCAN": 3.91}, "at the valence edge": {"HSE06": 4.84, "HISS": 4.93, "r²SCAN": 5.03}, "at mid-gap": {"HSE06": 4.82, "HISS": 4.93, "r²SCAN": 4.95}, "at the conduction edge": {"HSE06": 4.32, "HISS": 4.45, "r²SCAN": 4.62}}, "against interstitial F, as found at one place 7.1 Å into the Si₀.₇₅Ge₀.₂₅": {"at the valence edge, where HSE06 gives that the charge +1": {"HSE06": 1.73, "r²SCAN": 1.92}, "at mid-gap, where HSE06 gives that the charge +1": {"HSE06": 2.22, "r²SCAN": 2.17}, "at the conduction edge, where HSE06 gives that the charge −1": {"HSE06": 1.48, "r²SCAN": 1.66}}}, "reaction_energy_at_mid-gap_eV": {"exchanging atoms with F₂ molecules": {"HSE06": -4.04, "HISS": -4.28, "r²SCAN": -4.09}, "from HF, giving off 1/2 H₂": {"HSE06": -1.14, "HISS": -1.24, "r²SCAN": -1.28}}, "effect on the gap of Si₀.₇₅Ge₀.₂₅": {"bare, it has a deep level in the gap; with the passivant, it is neutral across the gap": ["HSE06", "HISS", "TASK", "r²SCAN"]}, "lowest_held_charges_as_the_Fermi_level_rises_through_that_gap": {"bare": {"HSE06": ["0", "−1"], "HISS": ["0", "−1"], "TASK": ["0", "−1"], "r²SCAN": ["0", "−1"]}, "passivated": {"HSE06": ["0"], "HISS": ["0"], "TASK": ["0"], "r²SCAN": ["0"]}}, "charge_transition_levels_eV": {"bare": {"+1/0": {"HSE06": -0.27, "HISS": -0.17, "TASK": -0.62, "r²SCAN": -0.36}, "0/−1": {"HSE06": 0.48, "HISS": 0.79, "TASK": 0.33, "r²SCAN": 0.26}}, "passivated": {"0/−1, which are never the lowest together in HSE06": {"HSE06": 1.73, "HISS": 2.03, "TASK": 1.62, "r²SCAN": 1.38}, "0/−2": {"HSE06": 1.54, "HISS": 1.88, "TASK": 1.48, "r²SCAN": 1.22}, "−1/−2, which are never the lowest together in HSE06": {"HSE06": 1.34, "HISS": 1.72, "TASK": 1.34, "r²SCAN": 1.06}}}, "agreement_of_the_functionals": {"spread_of_the_binding_energy_at_mid-gap": "0.13 eV, or 3% of HSE06's binding energy", "all_give_the_reaction_with_the_elements_one_sign": true}, "bare_at_mid-gap_in_HSE06": [{"charge": "−1", "net_spin_moment_mu_B": 0, "atoms": [{"atom": "Ge102", "bonds_angstrom": {"Si94": 2.45, "Si105": 2.454, "Ge91": 2.517}, "bond_angles_degrees": [94.0, 95.7, 103.3], "iao_charge": -0.31, "iao_charge_in_the_clean_stack": -0.04}], "largest_move_of_a_host_atom_angstrom": {"within 5 Å": 0.46, "beyond": 0.06}, "localised_orbitals": [{"eV": -0.01, "spin": "both", "filling": 1.0, "share_on_the_near_atoms": 0.71, "largest_shares": {"Ge102": 0.41, "Si94": 0.09}}], "included_correction_for_periodic_images_eV": 0.05}], "passivated_in_HSE06": [{"charge": "0", "net_spin_moment_mu_B": 0, "atoms": [{"atom": "F213", "bonds_angstrom": {"Ge102": 1.769}, "iao_charge": -0.54}, {"atom": "Ge102", "bonds_angstrom": {"F213": 1.769, "Si105": 2.41, "Si94": 2.412, "Ge91": 2.469}, "bond_angles_degrees": [101.8, 103.0, 107.5, 108.1, 115.4, 119.4], "iao_charge": 0.43, "iao_charge_in_the_clean_stack": -0.04}], "new_bonds_angstrom": {"Ge102–F213": 1.77}, "largest_move_of_a_host_atom_angstrom": {"within 5 Å": 0.09, "beyond": 0.02}, "included_correction_for_periodic_images_eV": 0.0, "near_atoms_angstrom": {"F213": [0.58, -0.63, 0.23], "Ge102": [-0.58, 0.63, -0.23], "Si94": [-2.02, -0.57, -1.75], "Ge91": [0.78, 2.19, -1.56], "Si105": [-1.55, 1.85, 1.61], "O158": [1.56, 1.54, 1.95], "O212": [-1.96, -2.59, 0.59], "Si86": [-0.62, -1.97, -3.03], "O155": [2.97, -0.6, 2.08], "O209": [-0.54, 3.01, 2.12], "Si101": [-3.19, -1.98, -0.34], "O143": [-2.71, 2.54, 0.72], "Si133": [3.05, 0.97, 2.07], "O150": [-2.24, 1.18, 2.91], "Si97": [2.71, -2.72, -0.5], "Ge89": [0.79, -3.4, -1.73], "Si90": [3.53, -0.74, -1.61], "O195": [2.56, -2.87, 1.16], "O178": [-0.58, -2.86, 2.88]}}, {"charge": "−1", "net_spin_moment_mu_B": 1, "atoms": [{"atom": "F213", "bonds_angstrom": {"Si97": 1.671}, "iao_charge": -0.58}, {"atom": "Ge102", "bonds_angstrom": {"Si94": 2.382, "Si105": 2.394, "Ge91": 2.443}, "bond_angles_degrees": [108.0, 108.8, 120.5], "iao_charge": -0.08, "iao_charge_in_the_clean_stack": -0.04}], "new_bonds_angstrom": {"Si97–F213": 1.67}, "largest_move_of_a_host_atom_angstrom": {"within 5 Å": 0.51, "beyond": 0.1}, "hirshfeld_spins": {"Ge102": 0.56}, "hyperfine_couplings_MHz": [{"atom": "F213", "isotope": "F-19", "isotropic": 365.1, "principal_values": [324.3, 324.7, 446.2]}, {"atom": "Ge102", "isotope": "Ge-73", "isotropic": -184.9, "principal_values": [-244.3, -155.9, -154.5]}, {"atom": "Si85", "isotope": "Si-29", "isotropic": -37.5, "principal_values": [-45.4, -34.3, -32.8]}, {"atom": "Si105", "isotope": "Si-29", "isotropic": -27.5, "principal_values": [-34.5, -25.1, -22.8]}], "localised_orbitals": [{"eV": 0.27, "spin": "up", "filling": 1.0, "share_on_the_near_atoms": 0.68, "largest_shares": {"Ge102": 0.41}}], "included_correction_for_periodic_images_eV": 0.05}, {"charge": "−2", "net_spin_moment_mu_B": 0, "atoms": [{"atom": "F213", "bonds_angstrom": {"Si97": 1.651}, "iao_charge": -0.57}, {"atom": "Ge102", "bonds_angstrom": {"Si94": 2.423, "Si105": 2.429, "Ge91": 2.473}, "bond_angles_degrees": [96.8, 99.7, 109.1], "iao_charge": -0.27, "iao_charge_in_the_clean_stack": -0.04}], "new_bonds_angstrom": {"Si97–F213": 1.65}, "largest_move_of_a_host_atom_angstrom": {"within 5 Å": 0.49, "beyond": 0.2}, "localised_orbitals": [{"eV": 0.87, "spin": "both", "filling": 1.0, "share_on_the_near_atoms": 0.73, "largest_shares": {"Ge102": 0.39, "Si94": 0.08, "Si105": 0.07, "Ge91": 0.06}}], "included_correction_for_periodic_images_eV": 0.17}], "run_times": ["r²SCAN relaxation in our DFT code, 8 runs (211 to 212 atoms): 31 to 299 s each on 16 vCPUs (AMD EPYC, AMD EPYC 9755, Intel Xeon, Intel Xeon 6975P-C).", "search of the defect's forms with the learned potential PET-MAD, 5 runs (211 to 213 atoms): 127 to 350 s each on 16 vCPUs (AMD EPYC, Intel Xeon).", "r²SCAN single point with a search for lower states in our DFT code, 4 runs (211 to 212 atoms): 92 to 494 s each on 16 vCPUs (AMD EPYC, Intel Xeon).", "r²SCAN rough single points on the proposed forms in our DFT code, 11 runs (211 to 213 atoms): 33 to 152 s each on 16 vCPUs (AMD EPYC, Intel Xeon).", "HSE06 relaxation in our DFT code, 5 runs (211 to 212 atoms): 258 to 1,616 s each on 16 vCPUs (AMD EPYC, Intel Xeon).", "HSE06 single point with a search for lower states in our DFT code (212 atoms): 30 s on one H200.", "HSE06 single point with a search for lower states in our DFT code, 3 runs (211 atoms): 595 to 2,065 s each on 32 vCPUs (AMD EPYC 9755, Intel Xeon).", "HISS single point with a search for lower states in our DFT code, 6 runs (211 to 212 atoms): 50 to 60 s each on one H100.", "HISS single point with a search for lower states in our DFT code (212 atoms): 56 s on one H200.", "TASK single point with a search for lower states in our DFT code, 6 runs (211 to 212 atoms): 11 to 18 s each on one H100.", "TASK single point with a search for lower states in our DFT code (212 atoms): 88 s on 16 vCPUs (AMD EPYC).", "r²SCAN relaxation in our DFT code, 32 runs (212 to 213 atoms): 10 to 24 s each on one H100.", "relaxations with a learned potential, and not DFT, 12 runs (212 to 213 atoms): 3 to 20 s each on one shared H100.", "r²SCAN single point with a search for lower states in our DFT code, 6 runs (212 to 213 atoms): 11 to 15 s each on one H100.", "HSE06 relaxation in our DFT code, 7 runs (212 to 213 atoms): 14 to 35 s each on one H100.", "HSE06 single point with a search for lower states in our DFT code, 6 runs (212 to 213 atoms): 30 to 42 s each on one H100."]}